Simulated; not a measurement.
{"formula": "CoV2O6", "space_group": "P-1", "property": "magnetic ground state among collinear orders", "method": {"name": "r²SCAN+U (U = 2.3 eV on Co and 1 eV on V)", "program": "dft", "known_error": "On oxides and halides with a U in our tests, it told rightly whether a magnet has a net moment or is an antiferromagnet in 158 of 184, missed measured ordered moments by 0.3 μB on average, and gave an order to 10 of 11 that really have none. Its competing phases and elements may have used one too. Put on one zero, their energies agreed within 0.13 meV per atom in nine of ten, but about one magnetic run in fifty ended in another state."}, "notes": ["The moments are spins alone, and a site's is that within a sphere whose radius is about 0.4 of its atom's shortest bond.", "A label such as Co1 counts that element's sites, in the structure's order.", "In our tests on oxides, the gap in r²SCAN with a U missed measured ones by 0.5 eV on average, and was about as often too wide as too narrow."], "caution": "Some of these results are doubtful; see the notes after them.", "values": {"magnetic_order": "ferromagnetic", "kind_of_order_is_decided_in_this_method": false, "net_moment_μB_per_formula_unit": 3.0, "magnetisation_T": 0.35, "site_moments_μB": {"Co1": 2.54, "Co2": 2.58, "V1": 0.04, "V2": 0.07, "V3": 0.06, "O3": 0.03}, "list_of_orders": [{"order": "spins opposed in none of the Co2–Co2 pairs at 2.93 Å, none of the Co1–Co1 pairs at 4.80 Å and all of the Co1–Co2 pairs at 7.09 Å", "energy_meV_per_magnetic_atom": -0.1}, {"order": "parallel spins", "energy_meV_per_magnetic_atom": 0}, {"order": "spins opposed in none of the Co2–Co2 pairs at 2.93 Å, all of the Co1–Co1 pairs at 4.80 Å and all of the Co1–Co2 pairs at 7.09 Å", "energy_meV_per_magnetic_atom": 0.6}, {"order": "spins opposed in all of the Co2–Co2 pairs at 2.93 Å, none of the Co1–Co1 pairs at 4.80 Å and all of the Co1–Co2 pairs at 7.09 Å", "energy_meV_per_magnetic_atom": 1.3}]}, "measured": ["Measured: saturation moment per atom 0.3222 μB (powder, in a saturating field, 2 K, magnetisation isotherm)."], "structure": {"cell": {"a": 4.799, "b": 7.198, "c": 8.866, "alpha": 102.11, "beta": 90.15, "gamma": 93.88}, "sites": [["Co", "1a", 0, 0, 0], ["Co", "2i", 0.0137, 0.0143, 0.6671], ["V", "2i", 0.1196, 0.5823, 0.7632], ["V", "2i", 0.4545, 0.7121, 0.1066], ["V", "2i", 0.4583, 0.7122, 0.4687], ["O", "2i", 0.1076, 0.8211, 0.8009], ["O", "2i", 0.172, 0.8446, 0.1405], ["O", "2i", 0.173, 0.8438, 0.48], ["O", "2i", 0.2029, 0.5237, 0.2536], ["O", "2i", 0.2981, 0.5252, 0.5858], ["O", "2i", 0.2976, 0.5273, 0.9224], ["O", "2i", 0.3412, 0.1686, 0.3936], ["O", "2i", 0.3443, 0.1676, 0.9897], ["O", "2i", 0.3654, 0.2171, 0.7011]], "relaxed_in": "r²SCAN+U (U = 2.3 eV on Co and 1 eV on V)", "starting_structure": "a measured one from the Crystallography Open Database"}, "ground_state": {"method": "r²SCAN+U", "program": "dft", "energy_above_hull_meV_per_atom": 0}, "notes_on_the_results": {"notes": ["By their coarse meshes of k-points, the list's energies can be several meV off.", "The magnetic order is undecided, since the lowest states are too close to rank with confidence. One of them has opposed spins and no net moment, and the values are for another.", "No state is clearly lower than this one, of those found from 19 collinear starts. The list's distances and energies, per Co, are from rougher runs with fewer k-points, on the structure relaxed from parallel spins. With the full k-points, and relaxed only where that promised a gain, the best other state lies 0.1 meV per Co lower. That is so slight that parallel spins are shown by convention. In the rougher runs, an opposed order at +1.9 meV per Co has a gap in r²SCAN+U that is 0.12 eV wider than parallel spins'. The list leaves out further states, from +0.6 up.", "The electrons with a U may settle in several states, and this is the lowest that a search found in this cell."]}}